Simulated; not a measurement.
{"formula": "CdSnGeO5", "space_group": "C2/c", "property": "band gap", "method": {"name": "HSE06, without phonons or spin–orbit coupling, but for the values that name the coupling", "program": "dft", "known_error": "In our tests on 31 oxides and halides of Zn, Cd, Ga, In, Ge, Sn or Sb, HSE06's gap was nearly always narrower than the measured one, by 0.55 eV on average."}, "notes": ["The change that spin–orbit coupling makes to the gap is from HSE06 made self-consistent with it.", "Coordinates of k are in the reciprocal axes of the conventional cell."], "values": {"band_gap_eV": 3.48, "gap_type": "indirect, but nearly direct", "valence_top_at": "zone-boundary point k = (0.5, 0.5, 0)", "conduction_bottom_at": "Γ", "least_direct_gap_eV": 3.5, "least_direct_gap_at": "Γ", "band_gap_with_spin_orbit_eV": 3.48, "least_direct_gap_with_spin_orbit_eV": 3.5}, "structure": {"cell": {"a": 6.799, "b": 8.938, "c": 7.343, "beta": 114}, "sites": [["Cd", "4e", 0, 0.3319, 0.25], ["Sn", "4a", 0, 0, 0], ["Ge", "4e", 0, 0.6781, 0.25], ["O", "4e", 0, 0.0883, 0.25], ["O", "8f", 0.1142, 0.2096, 0.6226], ["O", "8f", 0.1783, 0.4483, 0.9204]], "relaxed_in": "r²SCAN", "starting_structure": "a calculated one from the Alexandria database"}, "ground_state": {"method": "r²SCAN", "program": "dft", "energy_above_hull_meV_per_atom": 4, "band_gap_eV": 2.37, "band_gap_with_spin_orbit_eV": 2.37, "magnetic_order": "none"}, "run_times": {"this_property": ["HSE06 single point with band energies, 2 runs (16 atoms): 18 s (48 k-points, bands at 4 k-points) and 19 s (3×3×3 k-mesh, bands at 2 k-points) on 16 vCPUs.", "HSE06+SOC single point with band energies (16 atoms, 3×3×3 k-mesh, bands at 2 k-points): 66 s on 16 vCPUs (AMD EPYC).", "Together these used 27 vCPU-minutes."]}}